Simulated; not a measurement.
{"material": "amorphous SiO₂/largely crystalline HfO₂ with an oxide layer of 50% Pb and 50% Sr", "family": "dipole layers between amorphous silica and largely crystalline hafnia", "design": {"dopant": "Sr", "codopant": "Pb", "share": 50}, "added_cations_1e14_per_cm2": {"Pb": 3.63, "Sr": 3.63}, "method": "Learned potentials made this structure. NEP89 quenched the two films, and PET-MAD relaxed them, and then, with every mass set to 25 u, melted the middle of the stack at 5000 K, held it at 3200 K for 4.5 ps, cooled it to 1400 K in 9 ps and then to 100 K, and relaxed it. r²SCAN at 500 eV (PAW, Γ point, dipole correction) then relaxed it for up to 12 steps, towards 0.12 eV/Å. Atoms tagged 0 stayed where the potentials put them, and those tagged 2 moved as one body. The undoped stacks' and crystalline oxides' values were calculated beforehand in the DFT code, with the same PAW files. A threshold shift is the vacuum step of a blank, which is the same stack with a layer of HfO₂, less this stack's.", "check_against_measurements": "This method missed its check: for six elements, differences between mean shifts were 0.32 V off, where 0.25 was allowed and predicting no change gives 0.44. That supports a large change's direction, and not its size. The other quantities are unchecked. No measured shift was compared for Pb. Measured with Sr alone, in other stacks: the most negative of five caps of unknown dose (Kirsch et al., Applied Physics Letters, 2008), whose shifts were 0.25 to 0.6 V in size (Sivasubramani et al., VLSI Symposium 2007).", "limits": "There is no silicon channel, gate metal or fixed charge, and the layer was put at the interface by hand. The potentials have no explicit long-range electrostatics. PET-MAD's energies favour large dipoles more than r²SCAN's do, so it probably exaggerates differences between layers. The slab's free faces can set its gap. The melt's height is fixed by an assumed volume for each oxide, which the added thickness mostly repeats.", "note": "This is one small glass. Its step scatters from glass to glass by 0.6 to 1.2 V, depending on the layer, so only the mean of many is a prediction. A state's shares are as the DFT code divides it among the atoms, and another division would give other shares.", "zero_of_the_shifts": "The blank only adds HfO₂ to HfO₂, which should shift nothing, yet its vacuum step lies 0.26 ± 0.05 V from that of the stack with no layer, for an unknown cause. So the zero of these shifts is unsure by about that much, and those from the blank were mostly more negative than the measured ones.", "threshold_shift_of_all_cells_V": {"mean": -1.064, "standard_error": 0.081, "cells": 126, "mean_from_the_stack_with_no_layer": -0.791}, "r2SCAN": {"vacuum_step_hafnia_less_silica_eV": -1.299, "slab_gap_eV": 3.575, "highest_filled_state_shares": {"O": 0.94, "Si": 0.04, "Hf": 0.01, "Sr": 0.01, "Pb": 0.01}, "lowest_empty_state_shares": {"O": 0.41, "Si": 0.0, "Hf": 0.18, "Sr": 0.03, "Pb": 0.38}, "threshold_shift_V": 0.751, "largest_force_left_eV_per_angstrom": 0.508, "dopants": {"Pb": {"effective_coordination_number": 2.92, "oxygen_bond_angstrom": 2.321, "share_of_its_oxygens_on_Si": 0.5, "share_of_its_oxygens_on_Hf": 0.5}, "Sr": {"effective_coordination_number": 5.1, "oxygen_bond_angstrom": 2.486, "share_of_its_oxygens_on_Si": 0.44, "share_of_its_oxygens_on_Hf": 0.67}}, "Si_O_Si_bridges": 43, "oxygens_on_one_Si": 10, "O_O_bonds": 0}, "structure_from_the_learned_potentials": {"cell_angstrom": [10.5, 10.5, 29.0], "elements": "O O Si Si O O O O O Si O O O Si Si Si O O Si O Si O O Si O Si O Si O O O O O O O Si Si O Si O Si Si Si O O O Si Si O Si O O O O Si O O Si O O O O O O Si O O O O O Si O Hf O O O O Hf Hf Hf O O O O O Hf O Hf O Hf O O O O Hf Hf O O Hf O O O Hf Hf Hf O O O O Hf O O Hf O O Hf Hf O O O O O O O O Hf O Hf O O O O Hf O O O Hf Hf O Hf O O Hf O O O Sr Pb O Pb Sr O Sr O O O Pb O Pb Sr", "tags": "0101110001010011111010110011101101100000001000010100000110111011010100112212122211112121211122221212111212221122211211221221111211121221222112121111111111111111", "positions_angstrom": [[4.548, 9.423, 6.112], [9.686, 3.62, 9.226], [1.286, 8.733, 8.721], [0.923, 0.921, 9.78], [4.696, 0.148, 11.416], [2.333, 1.474, 10.374], [8.358, 1.677, 8.282], [8.595, 7.397, 7.575], [8.01, 4.345, 7.387], [4.494, 6.518, 10.119], [7.079, 8.586, 5.622], [10.151, 1.193, 10.693], [4.397, 6.359, 8.499], [4.321, 5.8, 7.002], [5.18, 9.124, 11.744], [5.623, 1.462, 11.061], [8.833, 8.505, 10.108], [8.231, 4.391, 11.39], [9.509, 4.762, 10.337], [0.946, 1.65, 8.264], [9.349, 7.395, 9.003], [2.76, 8.645, 8.033], [3.044, 6.167, 10.771], [6.177, 5.207, 14.782], [8.089, 6.135, 5.396], [7.242, 4.876, 6.042], [6.824, 9.231, 11.841], [3.311, 2.543, 9.655], [4.606, 2.653, 10.632], [6.336, 0.711, 5.14], [4.807, 8.059, 10.573], [0.408, 9.275, 14.731], [6.229, 2.314, 7.179], [4.533, 8.818, 13.195], [6.248, 5.22, 13.153], [0.662, 1.818, 6.653], [0.393, 9.435, 6.046], [3.767, 2.085, 8.114], [6.037, 2.273, 5.582], [2.039, 2.406, 6.077], [8.977, 3.139, 7.851], [6.831, 1.205, 8.18], [9.315, 9.164, 14.395], [0.237, 0.528, 5.747], [6.647, 10.227, 7.559], [4.456, 2.57, 5.441], [3.451, 2.866, 6.696], [8.192, 8.377, 11.61], [1.895, 8.942, 5.604], [2.109, 4.81, 10.996], [9.952, 2.892, 6.568], [6.951, 3.549, 5.07], [3.434, 4.455, 6.978], [9.718, 8.455, 5.453], [8.378, 7.651, 5.988], [2.437, 4.133, 12.368], [2.519, 3.95, 9.651], [3.227, 8.516, 6.459], [9.216, 8.836, 12.774], [5.781, 6.624, 15.601], [8.602, 0.099, 14.661], [3.613, 6.975, 6.132], [7.793, 6.861, 11.947], [5.792, 5.624, 10.639], [6.135, 9.835, 6.061], [0.453, 5.082, 10.97], [0.512, 7.299, 8.897], [6.281, 1.897, 18.216], [0.296, 9.447, 7.659], [5.799, 5.492, 6.436], [6.986, 5.488, 11.738], [1.245, 9.783, 9.924], [1.496, 0.131, 22.4], [5.33, 8.886, 21.921], [6.375, 7.044, 20.307], [0.127, 0.135, 23.873], [9.292, 6.979, 19.218], [9.332, 1.881, 23.501], [1.495, 7.132, 22.399], [9.332, 8.88, 23.503], [5.412, 0.752, 15.749], [6.356, 1.084, 9.682], [1.328, 5.2, 18.158], [1.339, 0.213, 20.268], [5.376, 7.134, 23.879], [3.838, 0.408, 16.79], [8.187, 0.131, 23.929], [2.799, 3.782, 18.698], [2.607, 1.881, 22.117], [0.124, 5.672, 19.75], [1.07, 2.477, 18.001], [3.653, 2.068, 18.062], [0.128, 7.134, 23.874], [8.187, 3.632, 23.927], [4.08, 8.88, 23.504], [6.744, 7.132, 22.405], [1.418, 7.278, 20.268], [0.08, 5.387, 21.916], [5.068, 1.646, 19.698], [7.855, 1.882, 22.117], [4.105, 10.302, 19.159], [6.462, 0.027, 20.26], [4.236, 6.99, 16.96], [1.495, 3.632, 22.4], [2.356, 8.999, 19.509], [8.187, 7.131, 23.93], [5.376, 0.133, 23.878], [7.856, 5.382, 22.116], [1.361, 9.249, 17.921], [0.293, 1.973, 19.784], [7.858, 8.881, 22.117], [5.376, 3.633, 23.879], [4.079, 5.381, 23.505], [6.557, 8.078, 17.795], [9.649, 5.852, 16.833], [4.08, 1.88, 23.506], [10.409, 4.013, 16.976], [4.23, 3.558, 20.084], [0.081, 8.886, 21.917], [5.329, 5.386, 21.922], [4.099, 8.94, 16.48], [0.127, 3.633, 23.872], [2.935, 3.632, 23.927], [2.813, 6.356, 15.889], [8.589, 8.057, 15.404], [5.633, 5.17, 19.706], [7.054, 5.076, 18.2], [6.745, 0.13, 22.406], [4.221, 5.257, 18.205], [9.624, 3.938, 19.287], [6.743, 3.553, 20.306], [2.935, 0.131, 23.928], [7.792, 6.484, 16.876], [0.08, 1.886, 21.915], [2.609, 8.882, 22.113], [2.532, 0.724, 15.37], [9.332, 5.381, 23.502], [6.744, 3.632, 22.405], [5.329, 1.887, 21.921], [7.903, 2.941, 18.654], [3.944, 7.773, 18.994], [2.934, 7.131, 23.927], [5.681, 8.763, 19.483], [2.607, 5.382, 22.115], [1.487, 3.656, 20.316], [6.671, 1.816, 12.221], [2.829, 4.154, 14.566], [8.947, 1.925, 12.366], [8.799, 2.803, 16.855], [9.306, 9.087, 19.862], [6.221, 9.116, 14.999], [5.207, 3.998, 15.188], [0.173, 0.952, 16.081], [9.041, 1.347, 19.247], [0.73, 3.386, 15.394], [7.659, 5.083, 15.393], [2.466, 10.068, 13.428], [8.85, 6.018, 9.618], [6.867, 2.287, 15.139], [0.786, 7.505, 16.357]]}, "structure_after_r2SCAN": {"cell_angstrom": [10.5, 10.5, 29.0], "elements": "O O Si Si O O O O O Si O O O Si Si Si O O Si O Si O O Si O Si O Si O O O O O O O Si Si O Si O Si Si Si O O O Si Si O Si O O O O Si O O Si O O O O O O Si O O O O O Si O Hf O O O O Hf Hf Hf O O O O O Hf O Hf O Hf O O O O Hf Hf O O Hf O O O Hf Hf Hf O O O O Hf O O Hf O O Hf Hf O O O O O O O O Hf O Hf O O O O Hf O O O Hf Hf O Hf O O Hf O O O Sr Pb O Pb Sr O Sr O O O Pb O Pb Sr", "tags": "0101110001010011111010110011101101100000001000010100000110111011010100112212122211112121211122221212111212221122211211221221111211121221222112121111111111111111", "positions_angstrom": [[4.548, 9.423, 6.112], [9.811, 3.621, 9.141], [1.286, 8.733, 8.721], [0.917, 0.933, 9.777], [4.878, -0.01, 11.512], [2.322, 1.493, 10.378], [8.358, 1.677, 8.282], [8.595, 7.397, 7.575], [8.01, 4.345, 7.387], [4.602, 6.488, 10.096], [7.079, 8.586, 5.622], [10.143, 1.24, 10.672], [4.397, 6.359, 8.499], [4.321, 5.8, 7.002], [5.419, 8.968, 11.746], [5.699, 1.358, 11.089], [8.811, 8.426, 10.092], [8.365, 4.27, 11.278], [9.627, 4.735, 10.262], [0.946, 1.65, 8.264], [9.361, 7.361, 8.981], [2.76, 8.645, 8.033], [3.126, 6.283, 10.761], [6.797, 4.251, 14.559], [8.089, 6.135, 5.396], [7.242, 4.876, 6.042], [7.049, 9.144, 11.994], [3.353, 2.521, 9.682], [4.597, 2.515, 10.751], [6.336, 0.711, 5.14], [5.137, 7.988, 10.474], [0.873, 8.398, 14.502], [6.229, 2.314, 7.179], [4.723, 8.412, 13.084], [6.43, 4.665, 13.025], [0.662, 1.818, 6.653], [0.393, 9.435, 6.046], [3.767, 2.085, 8.114], [6.037, 2.273, 5.582], [2.039, 2.406, 6.077], [8.977, 3.139, 7.851], [6.831, 1.205, 8.18], [9.763, 8.311, 14.303], [0.237, 0.528, 5.747], [6.647, 10.227, 7.559], [4.456, 2.57, 5.441], [3.451, 2.866, 6.696], [8.294, 8.158, 11.61], [1.895, 8.942, 5.604], [2.203, 4.913, 10.994], [9.952, 2.892, 6.568], [6.951, 3.549, 5.07], [3.434, 4.455, 6.978], [9.718, 8.455, 5.453], [8.378, 7.651, 5.988], [2.467, 4.336, 12.415], [2.681, 3.99, 9.71], [3.227, 8.516, 6.459], [9.492, 8.31, 12.678], [6.543, 5.604, 15.511], [9.047, -0.889, 14.924], [3.613, 6.975, 6.132], [7.646, 6.701, 11.93], [5.788, 5.425, 10.597], [6.135, 9.835, 6.061], [0.548, 5.128, 10.879], [0.512, 7.299, 8.897], [7.32, 0.925, 17.862], [0.296, 9.447, 7.659], [5.799, 5.492, 6.436], [7.028, 5.24, 11.641], [1.237, 9.794, 9.915], [2.54, -0.95, 22.11], [6.374, 7.804, 21.63], [7.427, 5.958, 20.028], [1.171, -0.946, 23.582], [10.374, 5.91, 19.007], [10.376, 0.8, 23.21], [2.539, 6.05, 22.108], [10.376, 7.798, 23.212], [5.812, -0.343, 15.573], [6.313, 1.042, 9.652], [2.33, 4.147, 17.898], [2.351, -0.858, 19.98], [6.42, 6.053, 23.589], [4.283, -0.822, 16.641], [9.231, -0.95, 23.638], [3.819, 2.66, 18.404], [3.651, 0.8, 21.826], [1.182, 4.596, 19.51], [2.057, 1.472, 17.688], [4.6, 0.872, 17.878], [1.172, 6.053, 23.583], [9.231, 2.55, 23.637], [5.124, 7.799, 23.214], [7.788, 6.05, 22.115], [2.484, 6.174, 20.009], [1.124, 4.306, 21.625], [6.107, 0.544, 19.374], [8.899, 0.8, 21.826], [5.105, 9.172, 18.995], [7.514, -1.041, 19.945], [4.959, 5.835, 16.759], [2.539, 2.55, 22.109], [3.41, 7.902, 19.329], [9.231, 6.049, 23.639], [6.42, -0.948, 23.587], [8.9, 4.301, 21.826], [2.532, 8.207, 17.655], [1.316, 0.919, 19.474], [8.902, 7.799, 21.826], [6.42, 2.552, 23.589], [5.123, 4.3, 23.215], [7.623, 7.051, 17.555], [10.566, 4.918, 16.38], [5.124, 0.799, 23.216], [11.479, 3.124, 16.599], [5.289, 2.441, 19.762], [1.125, 7.804, 21.626], [6.373, 4.305, 21.631], [4.849, 7.767, 16.276], [1.171, 2.551, 23.581], [3.979, 2.551, 23.637], [3.572, 5.205, 15.634], [9.152, 6.995, 15.057], [6.656, 4.103, 19.41], [8.047, 4.018, 17.889], [7.789, -0.951, 22.115], [5.202, 4.144, 17.951], [10.643, 2.859, 19.172], [7.785, 2.502, 20.017], [3.979, -0.95, 23.637], [8.657, 5.461, 16.445], [1.124, 0.805, 21.624], [3.653, 7.8, 21.822], [2.95, -0.46, 15.282], [10.376, 4.3, 23.211], [7.788, 2.55, 22.115], [6.373, 0.805, 21.631], [8.973, 1.998, 18.372], [4.964, 6.641, 18.791], [3.978, 6.05, 23.636], [6.714, 7.669, 19.19], [3.651, 4.3, 21.824], [2.56, 2.563, 20.027], [6.788, 1.771, 12.166], [3.639, 3.274, 14.004], [9.012, 2.004, 12.382], [9.816, 2.026, 16.573], [10.285, 8.007, 19.59], [6.701, 8.106, 14.739], [5.871, 3.037, 15.004], [0.648, 0.006, 16.029], [10.131, 0.292, 18.725], [1.696, 2.378, 15.04], [8.357, 4.103, 14.89], [2.654, 9.472, 13.182], [8.887, 5.972, 9.596], [7.378, 1.183, 15.446], [1.702, 6.621, 15.907]]}, "run_times": ["melt and quench of 2 cells with the learned potential PET-MAD, 64 runs (160 atoms): 3,573 to 6,079 s each on 4 vCPUs (AMD EPYC, Intel Xeon).", "r²SCAN relaxation, 128 runs (160 atoms): 104 to 586 s each on 16 vCPUs (AMD EPYC, Intel Xeon).", "HSE06 single point, 4 runs (160 atoms): 405 to 635 s each on 16 vCPUs (AMD EPYC)."]}